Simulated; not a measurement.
{"formula": "Fe2Pd4Pt", "space_group": "Immm", "property": "orbital make-up of the electronic states", "method": {"name": "r²SCAN, with Löwdin's projections of the states", "program": "our DFT code", "known_error": "In our tests on 61 crystals, our DFT code and VASP agreed within 0.05 eV on a centre and 1 point on a share nine times in ten, but another choice of orbitals often changes a share by 10 to 60% of itself, and typically moves a centre by 0.1 eV, or by 0.3 for an early metal's d and 0.7 for a metal's p."}, "notes": ["Our DFT code projects the states on free atoms' orbitals, made orthogonal by Löwdin's method, and our own script averages over energy, so counts and shares are approximate.", "A shell's centre is the mean energy of the middle 80% of its filled states, over all its element's atoms, and its marks are the means around their 10% and 90% points. Its count includes its share of the bonds, so a formally empty shell has one too.", "Energies are from the Fermi level, and states are counted down to −12 eV. A shell may have gaps between its marks, so its centre is a mean and needn't be a level. Weight in a distant band can pull a mark far out, and the centre too.", "Densities of states are of both spins, and are converged to about 5%, except beside narrow peaks and in dips. Those at the Fermi level are averaged over about 0.1 eV, so beside a steep edge they take in its tail.", "The rest of the states lies in shells that aren't named, such as most elements' outer s, or in no orbital, as between the atoms. Most metals' empty p shells aren't projected on, so their neighbours' counts and shares take in part of that weight.", "These states are calculated without spin–orbit coupling, which would split Pt 5d.", "The remaining notes are on the crystal's structure and ground state.", "r²SCAN puts the magnetic metals Cr, Fe and Co too low in energy beside many of their compounds, so one that has been made can seem unstable, most of all where that element is among its competing phases.", "r²SCAN can give a metal moments that are too large, or that the real one lacks, and can choose the wrong order."], "structure": {"cell": {"a": 2.734, "b": 4.482, "c": 16.709}, "sites": [["Fe", "4i", 0, 0, 0.136], ["Pd", "4i", 0, 0, 0.4135], ["Pd", "4j", 0.5, 0, 0.2705], ["Pt", "2b", 0, 0.5, 0.5]], "relaxed_in": "r²SCAN", "starting_structure": "a calculated one from the Alexandria database"}, "values": {"filled_shells": {"Fe 3d": {"electrons_per_atom": 6.4, "centre_eV": -3.68, "lower_mark_eV": -5.5, "upper_mark_eV": -1.0}, "Pd 4d": {"electrons_per_atom": 9.3, "centre_eV": -2.94, "lower_mark_eV": -5.1, "upper_mark_eV": -1.0}, "Pt 5d": {"electrons_per_atom": 9.0, "centre_eV": -3.32, "lower_mark_eV": -5.5, "upper_mark_eV": -0.9}}, "states_at_the_fermi_level_per_eV_per_atom": 0.63, "mean_states_per_eV_per_atom_in_ranges_from_the_fermi_level": {"−1.5 to 0 eV": 1.2, "−0.3 to 0 eV": 0.68, "0 to 0.3 eV": 0.66, "0 to 1.5 eV": 0.85}, "shares_at_the_fermi_level_percent": {"Fe 3d": 37, "Pd 4d": 33, "Pt 5d": 9, "the rest": 21}, "states_at_the_fermi_level_per_eV_per_atom_of_its_element": {"Fe 3d": 0.82, "Pd 4d": 0.36, "Pt 5d": 0.4}}, "ground_state": {"method": "r²SCAN", "program": "our DFT code", "energy_above_hull_meV_per_atom": 108, "magnetic_order": "antiferromagnetic"}, "notes_on_the_results": {"notes": ["Within 1.5 eV of the Fermi level the density of states, per eV and atom and averaged over about 0.1 eV, is highest (1.78) at −1.35 eV. Within 1.5 eV of the Fermi level it is lowest (0.62) at −0.05 eV."]}, "run_times": {"this_property": ["Our DFT code, r²SCAN single point with density of states (14 atoms, 312 k-points, 1,440-point k-mesh for the density of states, spin-polarised): 2.0 min on 16 vCPUs (AMD EPYC)."]}}